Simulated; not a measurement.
{"formula": "Ce3Ir2B2N3", "space_group": "I4/mmm", "property": "magnetic ground state among collinear orders", "method": {"name": "r²SCAN", "program": "dft", "known_error": "On compounds of Ce, Yb and the actinides in our tests, it told rightly whether a magnet has a net moment or is an antiferromagnet in 29 of 41, and gave moments to 30 of 43 that have no magnetic order. Its competing phases and elements may have used any of our builds. Put on one zero, their energies agreed within 0.13 meV per atom in nine of ten, but about one magnetic run in fifty ended in another state."}, "notes": ["The moments are spins alone, and a site's is that within a sphere whose radius is about 0.4 of its atom's shortest bond.", "A label such as Ce1 counts that element's sites, in the structure's order.", "The values with spin–orbit coupling rest on a further run, with no atom moved and the spins started along c. All the others leave it out. A small change in Ce's spin doesn't show that the coupling matters little.", "The polarisation is averaged over about 0.1 eV.", "r²SCAN leaves the 4f electron of trivalent Ce at the Fermi level, which can make an insulator a metal. A partly filled 4f shell has several states in r²SCAN, and a calculation can end in one that is up to 0.1 eV per atom above the lowest.", "r²SCAN can give a metal moments that are too large, or that the real one lacks, and can choose the wrong order.", "The moment on Ce is the spin alone, without the orbital moment, which opposes the spin and is usually larger."], "caution": "Some of these results are doubtful; see the notes after them.", "values": {"magnetic_order": "ferromagnetic", "kind_of_order_is_decided_in_this_method": true, "net_moment_μB_per_formula_unit": 2.5, "magnetisation_T": 0.2, "site_moments_μB": {"Ce1": 0.7, "Ce2": 0.74, "N1": -0.05}, "spin_polarisation_at_fermi_level_percent": 58, "with_spin_orbit": {"sizes_of_spin_moments_μB": {"Ce": 0.71}, "net_spin_moment_μB_per_formula_unit": 2.42}, "without_it_on_the_same_k_points": {"sizes_of_spin_moments_μB": {"Ce": 0.73}, "net_spin_moment_μB_per_formula_unit": 2.44}, "list_of_orders": [{"order": "parallel spins", "energy_meV_per_magnetic_atom": 0}, {"order": "spins opposed in half of the Ce1–Ce2 pairs at 3.66 Å, all of the Ce2–Ce2 pairs at 4.99 Å, none of the Ce1–Ce1 pairs at 5.36 Å, none of the Ce2–Ce2 pairs at 5.36 Å and none at 5.68 Å", "energy_meV_per_magnetic_atom": 4.3}, {"order": "spins opposed in 1/4 of the Ce1–Ce2 pairs at 3.66 Å, none of the Ce2–Ce2 pairs at 4.99 Å, half of the Ce1–Ce1 pairs at 5.36 Å, half of the Ce2–Ce2 pairs at 5.36 Å and 1/4 at 5.68 Å", "energy_meV_per_magnetic_atom": 5.9}, {"order": "spins opposed in half of the Ce1–Ce2 pairs at 3.66 Å, all of the Ce2–Ce2 pairs at 4.99 Å, all of the Ce1–Ce1 pairs at 5.36 Å, all of the Ce2–Ce2 pairs at 5.36 Å and half at 5.68 Å", "energy_meV_per_magnetic_atom": 16.8}]}, "structure": {"cell": {"a": 3.789, "c": 20.003}, "sites": [["Ce", "2a", 0, 0, 0], ["Ce", "4e", 0, 0, 0.3752], ["Ir", "4d", 0, 0.5, 0.25], ["B", "4e", 0, 0, 0.1943], ["N", "2b", 0, 0, 0.5], ["N", "4e", 0, 0, 0.1192]], "relaxed_in": "r²SCAN", "starting_structure": "a calculated one, made by putting other elements into a structure from the Materials Project or the Crystallography Open Database and relaxing it with the learned potential PET-OMat"}, "ground_state": {"method": "r²SCAN", "program": "dft", "energy_above_hull_meV_per_atom": 11}, "notes_on_the_results": {"notes": ["By their coarse meshes of k-points, the list's energies can be several meV off.", "The pairs that N bridges at over 140° are Ce–N–Ce at 4.99 Å (180°) and 5.36 Å (175 to 180°).", "This is the lowest state found from 12 collinear starts. The list's distances and energies, per Ce, are from rougher runs with fewer k-points, on the structure relaxed from parallel spins. With the full k-points, and relaxed only where that promised a gain, the best other state lies 4.5 meV per Ce higher. The list leaves out further states, from +8.9 up."]}}